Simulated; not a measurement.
{"formula": "Mg2FeV3O11", "space_group": "P-1", "property": "orbital make-up of the electronic states", "method": {"name": "r²SCAN+U (U = 2.5 eV on Fe and 1 eV on V), with Löwdin's projections of the states", "program": "our DFT code", "known_error": "In our tests on eleven compounds of Cr to Ni, VASP's U, which acts on other orbitals than our DFT code's, gave the d states 1 to 9 points more of the valence edge, in one made the lowest empty state another band's, and moved the d states' centre up by up to 0.4 eV and the anion's p down by up to 0.6 in the five where those were compared, while another choice of orbitals often changes a share by 10 to 60% of itself."}, "notes": ["Our DFT code projects the states on free atoms' orbitals, made orthogonal by Löwdin's method, and our own script averages over energy, so counts and shares are approximate.", "A shell's centre is the mean energy of the middle 80% of its filled states, over all its element's atoms, and its marks are the means around their 10% and 90% points. Its count includes its share of the bonds, so a formally empty shell has one too.", "What a shell has below the lowest energy that is counted, as in the 2s bands of N, O and F, is left out, so its count can be short.", "Energies are from the valence-band top, and states are counted down to −12 eV. A shell may have gaps between its marks, so its centre is a mean and needn't be a level. Weight in a distant band can pull a mark far out, and the centre too.", "The U lowers the filled states of the shell that it acts on and raises the empty ones, so these figures depend on its size.", "The shares of the highest filled and the lowest empty state are means over any states that are degenerate with them. Those within 0.3 eV can differ, since a flatter band nearby can outweigh that state.", "The rest of the states lies in shells that aren't named, such as most elements' outer s, or in no orbital, as between the atoms. Most metals' empty p shells aren't projected on, so their neighbours' counts and shares take in part of that weight.", "The remaining notes are on the crystal's structure and ground state.", "In our tests on oxides, the gap in r²SCAN with a U missed measured ones by 0.5 eV on average, and was about as often too wide as too narrow.", "r²SCAN+U can choose the wrong magnetic order, or give one to a crystal that really has none."], "structure": {"cell": {"a": 6.415, "b": 6.788, "c": 10.089, "alpha": 97.62, "beta": 103.17, "gamma": 101.53}, "sites": [["Mg", "2i", 0.1703, 0.3765, 0.3368], ["Mg", "2i", 0.3054, 0.327, 0.9962], ["Fe", "2i", 0.2438, 0.9961, 0.7279], ["V", "2i", 0.2667, 0.8299, 0.0325], ["V", "2i", 0.3016, 0.9265, 0.3747], ["V", "2i", 0.3324, 0.5091, 0.7039], ["O", "2i", 0.0069, 0.7341, 0.0164], ["O", "2i", 0.0961, 0.0566, 0.3327], ["O", "2i", 0.1657, 0.6901, 0.71], ["O", "2i", 0.1894, 0.6842, 0.3468], ["O", "2i", 0.2604, 0.2918, 0.7734], ["O", "2i", 0.2874, 0.019, 0.9319], ["O", "2i", 0.3054, 0.4263, 0.5392], ["O", "2i", 0.37, 0.9963, 0.5648], ["O", "2i", 0.3687, 0.6282, 0.9827], ["O", "2i", 0.3913, 0.3787, 0.2213], ["O", "2i", 0.3996, 0.9413, 0.2085]], "relaxed_in": "r²SCAN+U (U = 2.5 eV on Fe and 1 eV on V)", "starting_structure": "a calculated one from the Open Quantum Materials Database"}, "values": {"filled_shells": {"Fe 3d": {"electrons_per_atom": 5.6, "centre_eV": -5.71, "lower_mark_eV": -6.6, "upper_mark_eV": -1.9}, "V 3d": {"electrons_per_atom": 2.9, "centre_eV": -3.31, "lower_mark_eV": -4.6, "upper_mark_eV": -1.7}, "O 2p": {"electrons_per_atom": 4.9, "centre_eV": -2.36, "lower_mark_eV": -4.4, "upper_mark_eV": -0.6}}, "shares_within_0.3_eV_of_the_valence_band_top_percent": {"O 2p": 85, "Fe 3d": 10, "V 3d": 2, "the rest": 3}, "shares_within_0.3_eV_of_the_conduction_band_bottom_percent": {"Fe 3d": 53, "V 3d": 36, "O 2p": 9, "the rest": 2}, "shares_of_the_highest_filled_state_percent": {"O 2p": 86, "Fe 3d": 10, "V 3d": 2, "the rest": 2}, "shares_of_the_lowest_empty_state_percent": {"Fe 3d": 50, "V 3d": 40, "O 2p": 8, "the rest": 2}}, "ground_state": {"method": "r²SCAN+U", "program": "our DFT code", "energy_above_hull_meV_per_atom": 4, "magnetic_order": "antiferromagnetic"}, "run_times": {"this_property": ["Our DFT code, r²SCAN+U single point with density of states (68 atoms, 36 k-points, 252-point k-mesh for the density of states, spin-polarised): 16 min on 16 vCPUs (AMD EPYC)."]}}